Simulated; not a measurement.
{"material": "amorphous Hf₆₆Zr₂₆La₈ oxide", "family": "amorphous high-κ oxides", "design": {"base": "Hf", "second": "La", "second_percent": 8, "third": "Zr", "third_percent": 26, "fourth": null, "fourth_percent": 0, "nitrogen": 0}, "nominal_atomic_percent": {"Hf": 22.3, "La": 2.7, "O": 66.22, "Zr": 8.78}, "method": "One cell of this glass, which learned potentials quenched from the melt and DFT then relaxed. One cell's values scatter about the glass's. Springs kept the hot anions from pairing. So fast a quench leaves more disorder than a real glass has, and the composition may really crystallise or unmix. VASP then calculated the cells in r²SCAN+rVV10 at one k-point, without spin. A cell counts as relaxed if no force is over 0.15 eV/Å. A learned potential proposes how the ions follow a strain or a field, and directions in which it slides are pinned. That can leave one cell's modulus a fifth too high. The moduli are Voigt's averages, an upper bound. Neighbours are counted within 1.32 times the cation's usual distance to its three nearest anions, and their means are over the cations. The mean bond length averages each kind of bond's median. The formation energy is from the elements' crystals and molecules, whose runs had their own cutoff and k-meshes, with no correction. The electrons' responses are plain r²SCAN's. The spectrum is of independent electrons on a finer mesh, with the empty bands raised by HSE06's shift. Tauc's line is fitted where α is 30,000 to 200,000 per cm, and no gap is given where it ends well below the cells' lowest transitions. The index is at 633 nm, from ε∞ in a finite field, with that spectrum's dispersion.", "check_against_measurements": {"summary": "Against measurements on dense films and bulk glasses of oxides and oxynitrides, this method's mean error, and its root-mean-square error in a change, were: density 1% low and 5% (45 cases); Young's modulus 18% low and 21% (29 cases); index 1% high and 3% (34 cases); dielectric constant κ 3% low and 37% (76 cases); Tauc gap 13% low and 23% (31 cases, and 1 with no value). Over amorphous materials of all sorts, they were 1% high and 2% for 50 bond lengths, and 1% high and 13% for 53 coordination numbers. No formation energy or thermal conductivity was compared.", "properties": {"density": {"bar": "met", "least_change_taken_as_resolved": "12%"}, "Young's modulus": {"bar": "missed, with an error in a change of 21% (23% among films), against a bar of 11% and 64% for predicting no change", "least_change_taken_as_resolved": "26%"}, "refractive index": {"bar": "missed, with an error in a change of 4.1% among films, against a bar of 3.5% and 19% for predicting no change", "least_change_taken_as_resolved": "7%"}, "dielectric constant κ": {"bar": "missed, with an error in a change of 37% (45% among films), against a bar of 15% and 90% for predicting no change", "least_change_taken_as_resolved": "57%"}, "Tauc gap": {"bar": "missed, with an error in a change of 23%, against a bar of 9% and 39% for predicting no change", "least_change_taken_as_resolved": "26%"}, "mean bond length": {"bar": "missed, with an error in a change of 2.7% among films, against a bar of 2% and 22% for predicting no change", "least_change_taken_as_resolved": "4%"}, "mean coordination number": {"bar": "missed, with an error in a change of 13% (15% among films), against a bar of 10% and 69% for predicting no change", "least_change_taken_as_resolved": "17%"}}}, "atoms_in_the_cell": {"Hf": 22, "La": 4, "O": 66, "Zr": 8}, "density_g_per_cm3": 8.404, "youngs_modulus_gpa": 163.379, "mean_coordination": 6.588, "mean_bond_length_angstrom": 2.159, "formation_energy_ev_per_atom": -3.761, "bulk_modulus_gpa": 145.4, "shear_modulus_gpa": 62.229, "failures": [], "structure_from_the_learned_potential": {"cubic_cell_side_angstrom": 10.776, "positions_angstrom": {"Hf": [[8.643, 0.822, 3.102], [5.459, 2.09, 4.915], [6.448, 5.527, 10.761], [0.377, 8.375, 2.995], [8.11, 7.191, 3.668], [5.644, 8.767, 6.268], [6.267, 3.523, 8.085], [9.909, 6.002, 0.774], [3.146, 8.934, 4.435], [7.639, 0.519, 7.02], [5.245, 7.931, 2.245], [10.311, 10.302, 5.582], [3.817, 0.635, 7.417], [1.529, 0.882, 3.289], [0.776, 4.749, 8.856], [1.739, 2.819, 5.998], [3.745, 5.689, 7.681], [6.14, 5.584, 5.486], [0.231, 1.354, 8.707], [4.834, 0.815, 2.185], [5.219, 9.216, 9.86], [0.575, 6.697, 5.984]], "La": [[3.573, 2.952, 10.423], [0.742, 8.485, 8.85], [8.27, 7.278, 7.991], [9.129, 3.73, 6.01]], "O": [[6.069, 3.918, 4.193], [0.555, 4.701, 5.242], [5.815, 6.32, 3.451], [2.013, 6.859, 7.421], [2.704, 4.498, 1.606], [3.219, 5.101, 4.181], [8.133, 0.033, 1.27], [8.144, 5.272, 4.518], [1.908, 1.232, 7.475], [10.545, 8.504, 6.636], [5.145, 8.836, 4.219], [2.93, 8.256, 10.376], [3.616, 1.99, 5.773], [2.819, 1.226, 1.284], [3.239, 7.964, 2.527], [0.987, 6.549, 1.985], [1.765, 2.847, 3.81], [7.452, 1.786, 8.545], [6.948, 2.501, 6.266], [9.663, 9.81, 3.622], [3.419, 0.035, 3.57], [9.69, 7.993, 1.541], [4.933, 4.363, 6.636], [0.06, 3.092, 7.57], [2.712, 5.223, 9.681], [4.647, 2.294, 8.423], [10.081, 4.399, 10.26], [5.651, 0.266, 6.348], [4.635, 9.791, 1.137], [4.67, 6.858, 6.19], [8.526, 0.452, 5.22], [3.581, 9.546, 6.383], [1.232, 9.84, 1.842], [7.462, 9.343, 7.115], [7.171, 7.436, 5.515], [8.174, 5.886, 1.992], [8.74, 2.69, 3.959], [0.654, 6.553, 10.184], [7.404, 5.073, 7.126], [8.231, 6.364, 10.251], [10.268, 5.842, 7.591], [6.251, 7.839, 0.256], [6.159, 4.213, 1.525], [4.606, 6.183, 1.092], [9.998, 7.201, 4.301], [7.217, 8.554, 2.497], [3.84, 10.629, 9.325], [5.44, 8.154, 8.245], [8.368, 2.575, 1.425], [6.447, 0.968, 3.463], [5.518, 1.654, 0.514], [9.573, 1.554, 10.127], [1.124, 10.596, 9.775], [2.337, 4.223, 7.386], [10.385, 4.378, 2.089], [1.723, 7.387, 4.497], [10.601, 1.364, 2.28], [4.39, 2.568, 3.09], [7.018, 3.708, 9.974], [9.301, 8.71, 9.603], [1.236, 9.833, 4.414], [5.257, 5.274, 9.097], [6.884, 10.254, 9.915], [9.779, 0.309, 7.472], [0.495, 1.291, 5.197], [1.23, 2.772, 10.021]], "Zr": [[1.439, 4.83, 3.335], [2.564, 6.484, 0.598], [8.125, 8.937, 0.487], [7.435, 1.547, 10.574], [10.405, 2.751, 0.763], [4.527, 4.642, 2.76], [7.778, 4.046, 2.818], [2.52, 10.183, 0.389]]}}, "structure_relaxed_by_dft": {"cubic_cell_side_angstrom": 10.739, "positions_angstrom": {"Hf": [[8.621, 0.813, 3.099], [5.442, 2.095, 4.913], [6.451, 5.504, 0.029], [0.385, 8.327, 2.984], [8.107, 7.185, 3.567], [5.649, 8.759, 6.212], [6.263, 3.533, 8.065], [9.853, 5.978, 0.747], [3.118, 8.868, 4.449], [7.633, 0.535, 7.009], [5.195, 7.902, 2.227], [10.274, 10.266, 5.57], [3.81, 0.645, 7.392], [1.533, 0.886, 3.292], [0.8, 4.73, 8.821], [1.739, 2.826, 5.973], [3.762, 5.683, 7.655], [6.124, 5.594, 5.435], [0.242, 1.356, 8.694], [4.824, 0.794, 2.201], [5.166, 9.149, 9.808], [0.551, 6.672, 5.968]], "La": [[3.595, 2.939, 10.398], [0.767, 8.462, 8.812], [8.243, 7.261, 7.938], [9.101, 3.733, 6.0]], "O": [[6.052, 3.908, 4.186], [0.557, 4.678, 5.247], [5.782, 6.292, 3.417], [2.009, 6.83, 7.396], [2.671, 4.493, 1.611], [3.217, 5.049, 4.203], [8.118, 0.029, 1.265], [8.122, 5.283, 4.452], [1.905, 1.226, 7.452], [10.505, 8.478, 6.627], [5.105, 8.8, 4.177], [2.964, 8.229, 10.315], [3.602, 1.993, 5.75], [2.807, 1.223, 1.305], [3.17, 7.947, 2.473], [0.95, 6.524, 1.963], [1.728, 2.853, 3.784], [7.441, 1.797, 8.531], [6.935, 2.51, 6.264], [9.607, 9.75, 3.63], [3.398, 0.0, 3.557], [9.558, 7.909, 1.658], [4.929, 4.362, 6.602], [0.067, 3.087, 7.546], [2.729, 5.221, 9.648], [4.644, 2.304, 8.387], [10.055, 4.374, 10.226], [5.64, 0.277, 6.318], [4.616, 9.753, 1.129], [4.646, 6.858, 6.138], [8.507, 0.481, 5.21], [3.567, 9.52, 6.36], [1.176, 9.801, 1.815], [7.451, 9.323, 7.081], [7.154, 7.452, 5.433], [8.039, 5.841, 1.88], [8.728, 2.684, 3.961], [0.658, 6.534, 10.151], [7.382, 5.085, 7.082], [8.214, 6.359, 10.17], [10.229, 5.814, 7.566], [6.211, 7.789, 0.236], [6.101, 4.132, 1.523], [4.59, 6.141, 1.086], [9.972, 7.162, 4.313], [7.135, 8.561, 2.475], [3.833, 10.603, 9.284], [5.451, 8.11, 8.181], [8.351, 2.548, 1.435], [6.44, 0.975, 3.459], [5.491, 1.627, 0.521], [9.553, 1.551, 10.115], [1.145, 10.567, 9.74], [2.348, 4.207, 7.37], [10.285, 4.388, 2.101], [1.727, 7.294, 4.462], [10.564, 1.343, 2.291], [4.362, 2.538, 3.105], [7.027, 3.701, 9.966], [9.315, 8.683, 9.621], [1.222, 9.762, 4.395], [5.27, 5.26, 9.071], [6.84, 10.202, 9.879], [9.75, 0.32, 7.456], [0.527, 1.265, 5.188], [1.242, 2.772, 9.99]], "Zr": [[1.427, 4.852, 3.342], [2.552, 6.472, 0.601], [8.071, 8.911, 0.471], [7.414, 1.54, 10.548], [10.384, 2.744, 0.785], [4.503, 4.607, 2.753], [7.748, 4.014, 2.809], [2.511, 10.149, 0.414]]}}, "run_times": ["melt and quench on the learned potential PET-MAD-S 1.6 (with VASP's single points, to correct its pressure), 6 runs (98 to 100 atoms): 7,912 to 17,747 s each on 4 vCPUs (AMD EPYC).", "r²SCAN+rVV10 relaxation in VASP, 6 runs (98 to 100 atoms): 315 to 3,295 s each on 16 vCPUs (AMD EPYC, Intel Xeon).", "r²SCAN response to a field in VASP, 4 runs (98 to 100 atoms): 1,465 to 4,091 s each on 16 vCPUs (AMD EPYC, Intel Xeon).", "r²SCAN+rVV10 force constants in VASP, 4 runs (98 to 100 atoms): 646 to 1,693 s each on 16 vCPUs (AMD EPYC).", "r²SCAN+rVV10 elastic constants in VASP, 6 runs (98 to 100 atoms): 1,091 to 2,172 s each on 16 vCPUs (AMD EPYC).", "HSE06 levels in VASP, 4 runs (98 to 100 atoms): 316 to 483 s each on 16 vCPUs (AMD EPYC, Intel Xeon).", "r²SCAN optical spectrum in VASP, 4 runs (98 to 100 atoms): 586 to 1,483 s each on 16 vCPUs (AMD EPYC, Intel Xeon)."]}